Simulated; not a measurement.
{"formula": "MnAs4", "space_group": "C2/m", "property": "relaxed structure and formation energy", "method": {"name": "r²SCAN", "program": "dft", "known_error": "On magnetic metals in our tests, it missed measured formation enthalpies by 0.08 eV per atom and volumes by 2% on average. Its competing phases and elements may have used any of our builds. Put on one zero, their energies agreed within 0.13 meV per atom in nine of ten, but about one magnetic run in fifty ended in another state."}, "notes": ["A learned potential took the relaxation's first steps, and DFT finished it. No distortion of lower symmetry was looked for, except any that an order of spins or orbitals brings, so the crystal may be unstable against one.", "The hull is built from a list of measured and predicted phases of these elements, in the same method. Most of those were relaxed by a learned potential and then loosely by DFT, which in a few left the potential's cell as it was.", "In our tests the cohesive energies of 22 transition metals missed by 0.4 eV per atom on average, and a compound carries its elements' errors in proportion.", "The states at the Fermi level are averaged over about 0.1 eV.", "A label such as As1 counts that element's sites, in the structure's order.", "The formation energy is relative to antiferromagnetic δ-Mn (lower in r²SCAN than its usual form) and black As (not its usual form).", "r²SCAN can give a metal moments that are too large, or that the real one lacks, and can choose the wrong order."], "caution": "Some of these results are doubtful; see the notes after them.", "structure": {"cell": {"a": 10.935, "b": 3.893, "c": 5.259, "beta": 106.01}, "sites": [["Mn", "2a", 0, 0, 0], ["As", "4i", 0.2306, 0, 0.3377], ["As", "4i", 0.4404, 0, 0.2598]], "relaxed_in": "r²SCAN", "before_relaxation": {"source": "a guess, made by putting other elements into another crystal's structure, and relaxing or resizing it with learned potentials", "space_group": "C2/m", "cell": {"a": 10.327, "b": 3.714, "c": 5.115, "beta": 109.61}, "sites": [["Mn", "2a", 0, 0, 0], ["As", "4i", 0.2197, 0, 0.3244], ["As", "4i", 0.4399, 0, 0.2406]]}}, "values": {"formation_energy_eV_per_atom": -0.104, "energy_above_hull_meV_per_atom": 74, "cohesive_energy_eV_per_atom": 3.05, "band_gap_eV": 0.0, "states_at_fermi_level_per_eV_per_atom": 0.35, "unenhanced_sommerfeld_coefficient_mJ_per_K2_per_mol_of_atoms": 0.82, "density_g_per_cm3": 5.47, "volume_Å3_per_atom": 21.52, "magnetic_order": "antiferromagnetic", "kind_of_order_is_decided_in_this_method": true, "net_moment_μB_per_formula_unit": 0.0, "dimensions_of_bonding": 3, "is_polar": false, "nearest_neighbours_Å": {"As–As": 2.44, "Mn–As": 2.56}, "neighbours": {"Mn": "6 As (4 at 2.56 and 2 at 2.65 Å) [MnAs₆ octahedron, angles 81 to 99°]", "As1": "3 As (1 at 2.44 and 2 at 2.55 Å) and 1 Mn at 2.65 Å", "As2": "2 As at 2.44 and 2.50 Å and 2 Mn at 2.56 Å"}, "shortest_distances_of_other_pairs_Å": {"Mn–Mn": 3.89}, "lowest_mixture_of_other_formulas": [{"formula": "As", "share_of_atoms": 0.6}, {"formula": "MnAs", "space_group": "P6_3/mmc", "share_of_atoms": 0.4, "formation_energy_eV_per_atom": -0.446, "structure_is_from": "the Materials Project"}], "energy_above_that_mixture_meV_per_atom": 74}, "notes_on_the_results": {"notes": ["Through its 6 As, Mn shares edges with 2 Mn.", "Another structure of this formula, one built by analogy with a form of MnP₄, in space group C2/c, lies 4 meV per atom above the crystal, which counts as a tie, and has nearly the same volume.", "In its magnetic order, a distortion shifts atoms by up to 0.01 Å, which is averaged out in the structure that is given."]}, "run_times": {"relaxation_and_ground_state": ["The learned potential PET-OMat, first guess at the structure, which DFT may not use (5 atoms): 9 s on 4 vCPUs (AMD EPYC).", "r²SCAN single point, 7 runs (5 atoms, spin-polarised): from 13 s (120 k-points) to 22 s (480 k-points, light settings) on 4 vCPUs (Intel Xeon), summing to 2.2 min.", "r²SCAN single point, 17 runs (spin-polarised): from 9 s (10 atoms, 225 k-points, light settings) to 58 s (20 atoms, 256 k-points) on 16 vCPUs, summing to 6.2 min.", "r²SCAN relaxation, 6 runs (spin-polarised): from 20 s (10 atoms, 180 k-points, 6 steps) to 57 s (20 atoms, 120 k-points, 7 steps) on 16 vCPUs, summing to 3.8 min.", "r²SCAN single point with band energies (20 atoms, 256 k-points, bands at 152 k-points, spin-polarised): 2.7 min on 16 vCPUs (Intel Xeon).", "Together these used 3.6 vCPU-hours."]}}